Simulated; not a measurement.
{"formula": "Bi2RhS4", "space_group": "C2/m", "property": "magnetic ground state among collinear orders", "method": {"name": "r²SCAN", "program": "dft", "known_error": "On metals with no moment on V to Ni or in an f shell in our tests, it told rightly whether a magnet has a net moment or is an antiferromagnet in 4 of 7, gave moments to 7 of 18 that have no magnetic order, and made weak magnets' moments several times too large. Its competing phases and elements may have used any of our builds. Put on one zero, their energies agreed within 0.13 meV per atom in nine of ten, but about one magnetic run in fifty ended in another state."}, "notes": ["The moments are spins alone, and a site's is that within a sphere whose radius is about 0.4 of its atom's shortest bond.", "A label such as Rh1 counts that element's sites, in the structure's order.", "The values with spin–orbit coupling rest on a further run, with no atom moved and the spins started along c. All the others leave it out.", "The magnetic orders were compared without spin–orbit coupling, which is strong on Rh, and can change which is lowest."], "caution": "Some of these results are doubtful; see the notes after them.", "values": {"magnetic_order": "antiferromagnetic", "kind_of_order_is_decided_in_this_method": true, "net_moment_μB_per_formula_unit": 0.0, "site_moments_μB": {"Rh1": [0.45, -0.45], "Rh2": [0.36, -0.36], "S3": [0.04, -0.04]}, "with_spin_orbit": {"sizes_of_spin_moments_μB": {"Rh": {"from": 0.22, "to": 0.32}}}, "without_it_on_the_same_k_points": {"sizes_of_spin_moments_μB": {"Rh": {"from": 0.35, "to": 0.46}}}, "list_of_orders": [{"order": "spins opposed in none of the Rh2–Rh2 pairs at 3.88 Å, half of the Rh1–Rh1 pairs at 6.33 Å and all of the Rh2–Rh2 pairs at 6.33 Å", "energy_meV_per_magnetic_atom": -1.4}, {"order": "the ground state's order (spins opposed in none of the Rh2–Rh2 pairs at 3.88 Å, all of the Rh1–Rh1 pairs at 6.33 Å and all of the Rh2–Rh2 pairs at 6.33 Å)", "energy_meV_per_magnetic_atom": -0.4}, {"order": "parallel spins (0.4 μB on only half of the Rh)", "energy_meV_per_magnetic_atom": 0}]}, "structure": {"cell": {"a": 12.089, "b": 3.898, "c": 14.626, "beta": 113.46}, "sites": [["Bi", "4i", 0.1619, 0, 0.366], ["Bi", "4i", 0.1995, 0, 0.8588], ["Rh", "2a", 0, 0, 0], ["Rh", "2d", 0, 0.5, 0.5], ["S", "4i", 0.14, 0, 0.5418], ["S", "4i", 0.1533, 0, 0.1615], ["S", "4i", 0.3883, 0, 0.0329], ["S", "4i", 0.4937, 0, 0.3345]], "relaxed_in": "r²SCAN", "starting_structure": "a calculated one from the Open Quantum Materials Database"}, "ground_state": {"method": "r²SCAN", "program": "dft", "energy_above_hull_meV_per_atom": 105}, "notes_on_the_results": {"notes": ["By their coarse meshes of k-points, the list's energies can be several meV off.", "Spins are parallel out to 3.90 Å, and opposed in all of the Rh1–Rh1 pairs at 6.35 Å and in all of the Rh2–Rh2 pairs at 6.35 Å. The spins form alternating (100) layers, 5.5 Å apart. DFT often gives a metal weak moments that the real one lacks, so this one's may not be real.", "This is the lowest state found from seven collinear starts. The list's distances and energies, per Rh, are from rougher runs with fewer k-points, on the structure relaxed from parallel spins. With the two compared states relaxed and with the full k-points, this state lies 9.5 meV per Rh below the state that parallel spins led to. The order that is lowest in the list ends 5.5 meV per Rh above this one. The list leaves out further states, from +6.5 up.", "The ground state's bands, in r²SCAN, touch or overlap only slightly, and that functional can close a real gap.", "Spin–orbit coupling takes the ground state's density of states at the Fermi level from 0.18 to 0.33 per eV per atom."]}}